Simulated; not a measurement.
{"formula": "LiIrF6", "space_group": "R-3", "property": "relaxed structure and formation energy", "method": {"name": "r²SCAN", "program": "our DFT code", "known_error": "On oxides and halides in our tests, it missed measured formation enthalpies by 0.07 eV per atom and volumes by 1% on average. Its competing phases and elements may have used any of our builds. Put on one zero, their energies agreed within 0.13 meV per atom in nine of ten, but about one magnetic run in fifty ended in another state."}, "notes": ["A learned potential took the relaxation's first steps, and DFT finished it. No distortion of lower symmetry was looked for, except any that an order of spins or orbitals brings, so the crystal may be unstable against one.", "The values with spin–orbit coupling rest on a further run, with no atom moved and the spins started along c. All the others leave it out. In our tests on six compounds, our DFT code and VASP differed by 0.01 eV per atom on average in the coupling's effect on the formation energy.", "The hull is built from a list of measured and predicted phases of these elements, in the same method. Most of those were relaxed by a learned potential and then loosely by DFT, which in a few left the potential's cell as it was.", "In our tests the cohesive energies of 22 transition metals missed by 0.4 eV per atom on average, and a compound carries its elements' errors in proportion.", "The formation energy is relative to bcc Li, fcc Ir and F₂ molecules.", "Our list of phases has no other structure of this formula, so none was compared.", "Its gap is called direct or indirect in the zone of the magnetic cell, which is 4 times as large as the crystal's primitive cell and folds its bands.", "The magnetic orders were compared without spin–orbit coupling, which is strong on Ir, and can change which is lowest.", "r²SCAN can choose the wrong magnetic order, or give one to a crystal that really has none."], "caution": "Some of these results are doubtful; see the notes after them.", "values": {"formation_energy_eV_per_atom": -2.093, "energy_above_hull_meV_per_atom": 0, "cohesive_energy_eV_per_atom": 3.84, "band_gap_eV": 0.38, "gap_is_direct": false, "least_direct_gap_eV": 0.43, "density_g_per_cm3": 5.29, "volume_Å3_per_atom": 12.28, "magnetic_order": "antiferromagnetic", "kind_of_order_is_decided_in_this_method": true, "net_moment_μB_per_formula_unit": 0.0, "formation_energy_with_spin_orbit_eV_per_atom": -2.123, "band_gap_with_spin_orbit_eV": 0.45, "dimensions_of_bonding": 3, "is_polar": false, "nearest_neighbours_Å": {"Ir–F": 1.89, "Li–F": 2.01}, "neighbours": {"Li": "6 F at 2.01 Å [LiF₆ octahedron]", "Ir": "6 F at 1.89 Å [IrF₆ octahedron]", "F": "1 Ir at 1.89 Å and 1 Li at 2.01 Å"}, "shortest_distances_of_other_pairs_Å": {"Li–Ir": 3.67}, "lowest_mixture_of_other_formulas": [{"formula": "Li2IrF6", "space_group": "P4_2/mnm", "share_of_atoms": 0.562, "formation_energy_eV_per_atom": -2.399, "structure_is_by_analogy": true}, {"formula": "IrF6", "space_group": "Pnma", "share_of_atoms": 0.438, "formation_energy_eV_per_atom": -1.634, "structure_is_from": "the Materials Project"}], "energy_above_that_mixture_meV_per_atom": -29}, "measured": ["Measured at an unlisted temperature: a = 5.061 Å and c = 13.626 Å (Fitz et al., Zeitschrift für anorganische und allgemeine Chemie 628, 133, 2002; COD 1531409). The relaxed volume is 2.5% smaller. In the measured cell, the relaxed fractional coordinates put every atom within 0.05 Å of its measured place.", "Measured: volume 12.60 Å³/atom (diffraction)."], "structure": {"cell": {"a": 4.995, "c": 13.638}, "sites": [["Li", "3a", 0, 0, 0], ["Ir", "3b", 0, 0, 0.5], ["F", "18f", 0.0133, 0.3753, 0.2477]], "relaxed_in": "r²SCAN", "before_relaxation": {"source": "a measured one from the Crystallography Open Database", "space_group": "R-3", "cell": {"a": 5.061, "c": 13.626}, "sites": [["Li", "3a", 0, 0, 0], ["Ir", "3b", 0, 0, 0.5], ["F", "18f", 0.0156, 0.3836, 0.2464]]}}, "notes_on_the_results": {"notes": ["Through its 6 F, Li shares corners with 6 Ir. Through its 6 F, Ir shares corners with 6 Li.", "The relaxed crystal is itself among the listed phases, one from the Materials Project, and the Materials Project or the COD lists a sample in its space group.", "In its magnetic order, a distortion strains the crystal by up to 1.0% and shifts atoms by up to 0.03 Å, which is averaged out in the structure that is given. Before that averaging, Ir has 6 F (4 at 1.88 and 2 at 1.91 Å).", "Without a U, the gap in r²SCAN of a compound with moments on an open d shell can be several times too narrow.", "By the formula's charges, its Ir has four 5d electrons, and in an octahedron spin–orbit coupling usually leaves such an ion with no moment (J = 0). So the real crystal may well have no moments on Ir, and no order of them. In our tests K₂OsBr₆ and Ba₂YIrO₆ kept their moments even with the coupling, though both are really non-magnetic (Warzanowski et al., doi:10.1103/PhysRevB.108.125120, 2023; and Hammerath et al., arXiv:1707.06027, 2017)."]}, "run_times": {"relaxation_and_ground_state": ["Our DFT code, r²SCAN single point, 6 runs (8 atoms, spin-polarised): from 6 s (6×6×6 k-mesh, light settings) to 13 s (320 k-points, light settings) on 4 vCPUs (AMD EPYC), summing to 61 s.", "Our DFT code, r²SCAN single point, 2 runs (spin-polarised): 6 s (16 atoms, 196 k-points, light settings) and 14 s (8 atoms, 10×10×10 k-mesh) on 16 vCPUs (AMD EPYC).", "Our DFT code, r²SCAN relaxation (8 atoms, 432 k-points, spin-polarised, 6 steps): 28 s on 16 vCPUs (AMD EPYC).", "Our DFT code, r²SCAN single point, 2 runs: 6 s (8 atoms, 320 k-points, light settings) and 78 s (16 atoms, 256 k-points, spin-polarised) on 4 vCPUs.", "Our DFT code, r²SCAN single point, 7 runs (spin-polarised, light settings): from 6 s (8 atoms, 6×6×6 k-mesh) to 27 s (32 atoms, 80 k-points) on 16 vCPUs (AMD EPYC), summing to 1.9 min.", "Our DFT code, r²SCAN single point, 2 runs (32 atoms, 128 k-points, spin-polarised): 4 s and 4 s (light settings) on one H100 GPU.", "Our DFT code, r²SCAN relaxation, 3 runs (spin-polarised): from 13 s (16 atoms, 96 k-points, 7 steps) to 61 s (32 atoms, 128 k-points, 5 steps) on 16 vCPUs (AMD EPYC), summing to 98 s.", "Our DFT code, r²SCAN relaxation (8 atoms, 6×6×6 k-mesh, spin-polarised, 12 steps): 6 s on one H100 GPU.", "Our DFT code, r²SCAN relaxation (8 atoms, 448 k-points, spin-polarised, 2 steps): 47 s on 4 vCPUs (Intel Xeon Platinum 8488C).", "Our DFT code, r²SCAN single point with band energies, 2 runs (32 atoms, 128 k-points, spin-polarised): 4 s (bands at 59 k-points) and 5 s (bands at 184 k-points) on one H100 GPU.", "Our DFT code, r²SCAN single point with band energies (32 atoms, 40 k-points, bands at 15 k-points, spin-polarised): 19 s on 16 vCPUs (Intel Xeon).", "Our DFT code, r²SCAN+SOC single point with band energies (32 atoms, 40 k-points, bands at 15 k-points): 3.4 min on 16 vCPUs (AMD EPYC).", "Together these used 2.4 vCPU-hours and 23 s of an H100."]}}